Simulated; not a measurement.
{"formula": "CsPbMoF6", "space_group": "Imma", "property": "Bader charges", "method": {"name": "r²SCAN+U (U = 2.7 eV on Mo), with Bader's analysis of the density", "program": "our DFT code", "known_error": "In our tests on over 100 crystals, our DFT code's and VASP's mean charges of an element differed by 0.01 e in the median, and by about 0.3 e at most, in perchlorates, where our DFT code's match a calculation with all the electrons."}, "notes": ["A Bader charge is not an oxidation state: in a salt it's usually smaller, and in an alloy it also counts how the atoms share the space.", "Our own script averages the atoms' charges, and gives any maximum of the density on a bond between two like atoms of a non-metal or metalloid to those atoms.", "The values leave out spin–orbit coupling.", "The remaining notes are on the crystal's structure and ground state.", "The gap in r²SCAN+U may be too narrow, but a U on Mo or W can also open a gap in a crystal that is really a metal.", "r²SCAN+U can choose the wrong magnetic order, or give one to a crystal that really has none."], "caution": "The crystal's structure or ground state is in some doubt; see the notes after the results.", "structure": {"cell": {"a": 7.768, "b": 8.198, "c": 10.881}, "sites": [["Cs", "4e", 0, 0.25, 0.5991], ["Pb", "4a", 0, 0, 0], ["Mo", "4c", 0.25, 0.25, 0.25], ["F", "4e", 0, 0.25, 0.1821], ["F", "4e", 0, 0.25, 0.8852], ["F", "16j", 0.2232, 0.074, 0.3823]], "relaxed_in": "r²SCAN+U (U = 2.7 eV on Mo)", "starting_structure": "a calculated one from the Alexandria database"}, "values": {"mean_charges_e": {"Cs": 0.94, "Pb": 1.62, "Mo": 2.16, "F": -0.79}, "mean_basin_volumes_Å3": {"Cs": 37.7, "Pb": 21.5, "Mo": 13.3, "F": 16.3}}, "ground_state": {"method": "r²SCAN+U", "program": "our DFT code", "energy_above_hull_meV_per_atom": 19, "magnetic_order": "ferromagnetic", "kind_of_order_is_decided_in_this_method": false}, "notes_on_the_results": {"notes": ["The remaining notes are on the crystal's structure and ground state.", "The magnetic order is undecided, since the lowest states are too close to rank with confidence.", "The gap depends on the order: in r²SCAN+U and on the same k-points, another state, with opposed spins and no net moment, has a gap that is 0.14 eV wider."]}, "run_times": {"this_property": ["Our DFT code, r²SCAN+U single point with Bader charges (18 atoms, 128 k-points, spin-polarised): 31 s on 16 vCPUs (Intel Xeon)."]}}